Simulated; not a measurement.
{"formula": "Pd2Au3", "space_group": "Cmcm", "property": "plasma frequency and Fermi velocity", "method": {"name": "r²SCAN", "program": "The DFT code and BoltzTraP2 26.3.1", "known_error": "In our tests on 28 metals, its plasma frequencies missed the measured ones by 13% in the median and were mostly too high, most of all in the magnets Fe and FeSn, at 1.7 and 2.6 times the measured."}, "notes": ["BoltzTraP2 interpolated the bands from 1400 irreducible k-points. The sums over the Fermi surface are at 300 K, without spin–orbit coupling. The plasma frequency is Drude's, unscreened. All electrons are taken to have one mean free path λ, which isn't calculated. Correlations that make electrons heavier are left out."], "values": {"plasma_frequency_eV": 5.09, "rms_fermi_velocity_1e5_m_per_s": 7.74, "resistivity_times_mean_free_path_1e-16_ohm_m2": 15.9, "lowest_plasma_frequency_eV": 4.82, "highest_plasma_frequency_eV": 5.54, "resistivity_times_mean_free_path_along_best_axis_1e-16_ohm_m2": 14.5, "resistivity_times_mean_free_path_along_worst_axis_1e-16_ohm_m2": 16.7}, "structure": {"cell": {"a": 14.238, "b": 4.873, "c": 4.753}, "sites": [["Pd", "8g", 0.0997, 0.1763, 0.25], ["Au", "4c", 0, 0.6796, 0.25], ["Au", "8g", 0.1984, 0.6794, 0.25]], "relaxed_in": "r²SCAN", "starting_structure": "a calculated one, made by putting other elements into a structure from the Materials Project or the Crystallography Open Database and relaxing it with the learned potential PET-OMat"}, "ground_state": {"method": "r²SCAN", "program": "dft", "energy_above_hull_meV_per_atom": 12, "magnetic_order": "none"}, "notes_on_the_results": {"notes": ["The plasma frequency is 5.54 eV along b, 4.89 along c and 4.82 along a, with a root mean square of 5.09. On their own k-mesh, these sums have 0.27 states per eV and atom at the Fermi level.", "The resistivity times λ is 14.5 × 10⁻¹⁶ Ω m² along b, 16.5 along c and 16.7 along a, with a harmonic mean of 15.9."]}, "run_times": {"this_property": ["r²SCAN single point with band energies, 8 runs (10 atoms, 256 k-points): from 12 s (bands at 92 k-points) to 49 s (bands at 564 k-points) on 16 vCPUs (AMD EPYC), summing to 3.6 min.", "BoltzTraP2, band interpolation and Boltzmann transport, 4 runs (10 atoms, 6 bands): from 13 s (92 irreducible k-points) to 19 s (1,400 irreducible k-points) on 4 vCPUs (AMD EPYC), summing to 58 s.", "Together these used 61 vCPU-minutes."]}}